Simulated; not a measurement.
{"formula": "Rh5GaSn2", "space_group": "Pbam", "property": "Mössbauer parameters", "of": {"nucleus": "119Sn"}, "method": {"name": "r²SCAN", "program": "dft", "known_error": "In our tests its isomer shifts missed 27 measured ones by 0.12 mm/s on average, and its splittings were typically a quarter off, and too large for tin(II)."}, "notes": ["The parameters are for atoms at rest. Velocities are for the γ ray of 23.87 keV. The splitting has the sign of eQVzz, for the excited level's tabulated quadrupole moment Q of −132 mb (Stone, IAEA, INDC(NDS)-0833, 2021).", "The isomer shift is against CaSnO₃ or SnO₂, from the density at the nucleus by a straight line that is fitted to the measured shifts of 27 sites. How well it ranks similar crystals hasn't been tested.", "Spin–orbit coupling is left out, which can move the gradients at and beside Sn. In our tests it moved some heavy elements' by next to nothing, and Bi's in Bi₂Se₃ by over half."], "structure": {"cell": {"a": 5.475, "b": 10.527, "c": 4.218}, "sites": [["Rh", "2a", 0, 0, 0], ["Rh", "4g", 0.1213, 0.2683, 0], ["Rh", "4h", 0.1673, 0.6039, 0.5], ["Ga", "2c", 0, 0.5, 0], ["Sn", "4h", 0.1465, 0.8581, 0.5]], "relaxed_in": "r²SCAN", "starting_structure": "a calculated one from the Alexandria database"}, "values": {"sites": {"Sn": {"isomer_shift_mm_per_s": 1.35, "quadrupole_splitting_mm_per_s": -0.7, "Vzz_1e21_V_per_m2": 8.2, "asymmetry": 0.42, "Vzz_axis": "at 84° to its shortest bond (to Rh)"}}}, "ground_state": {"method": "r²SCAN", "program": "dft", "energy_above_hull_meV_per_atom": 6, "magnetic_order": "none"}, "notes_on_the_results": {"notes": ["By Löwdin's projections, Sn's valence shell holds 1.25 s and 2.56 p electrons, of which the p orbital along the axis of Vzz holds 0.81 electrons, and the two across it 0.87 each on average. These counts move charge from anions to cations, so they compare only between sites with like neighbours, and to about 0.03 electron. In our tests an imbalance of under 0.2 electron followed the gradient poorly. In a few test crystals an s electron was worth about +3.6 mm/s of shift, and a p electron −0.4."]}, "run_times": {"this_property": ["r²SCAN single point with electric field gradients, 2 runs (16 atoms): 15 s (378 k-points) and 23 s (780 k-points) on 16 vCPUs (AMD EPYC).", "r²SCAN single point (16 atoms, 378 k-points): 24 s on 16 vCPUs (AMD EPYC).", "Together these used 17 vCPU-minutes."]}}